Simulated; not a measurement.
{"material": "Mo(110) on ZrO₂(210) (polar orthorhombic hafnia structure)", "family": "metal films on oxides and halides", "design": {"metal": "Mo(110)", "substrate": "o-ZrO2(210)"}, "interface": "Mo(110) on ZrO₂(210) (polar orthorhombic hafnia structure)", "metal_structure": "bcc", "model": "A clean film on a clean face, at 0 K. It is strained to a common cell with at least six of its atoms to a layer, and never to a smaller one or a multiple of that, even where the two lattices match, so it usually meets the face at many different sites. The work of adhesion is the work to part them, or twice the metal's surface energy if that is less. The contact angle follows from it by the Young–Dupré equation.", "method": "r²SCAN+rVV10 with PAW at 450 eV, in the DFT code. The learned potential PET-MAD searched for the face's reconstruction and the film's placing, and DFT relaxed the lowest that it found, with the ceramic's lower half held and the film's outer layers rigid. There is no dipole correction. Each material's crystal and surface energy, and an insulator's band edges, were calculated once beforehand, and aren't among this design's timed runs.", "check_against_measurements": {"summary": "The work of adhesion was compared with published wetting, mostly read at second hand (Harding 1970, Ogino 1973, Li 1992, Gladkikh 2015, and others). Nearly all is of liquid drops, whose works were divided by 0.78, the median ratio of the liquids' measured tensions to the calculated surface energies. On 46 pairs, changes were 0.73 J/m² off, against 0.84 for predicting none, but changes of substrate alone were no better than predicting none, and Fe, Co and Ni on silica came out about 1 J/m² too low. So the least change is supported only for a change of metal. A single contact angle, fitted to all pairs, does better, at 0.60. Pairs that reacted in the laboratory were left out, though some are allowed here, such as Ti on MgO. The angle was not scored, and the height and the barrier are unchecked. Three pairs that were found later, on Y₂O₃ and BaTiO₃, were missed by 0.4 to 0.6 J/m², and leave those figures nearly as they are. Only 16 of the listed crystals were compared, so the rest are unchecked, as are films of Sb, Bi and compounds.", "properties": {"work of adhesion": {"bar": "missed, with an error in a change of 0.73 J/m² where at most 0.45 was allowed, and 73% of signs right where 80% were needed", "least_change_taken_as_resolved": "0.8 J/m²"}}, "failed": {"a work of adhesion's change between two substrates": "an error in a change of 0.68 J/m², against a bar of 0.45 and 0.60 for predicting no change"}}, "known_limit": "The work to part is the strained film's, while the metal's surface energy is the unstrained one. The contact angle, the cap on the work of adhesion and any interface energy therefore mix the two, and may be biased where the strain changes the film's area by over 5%, as it does in this cell. The size of that bias wasn't calculated.", "work_of_adhesion_J_per_m2": 1.72, "work_to_part_J_per_m2": 1.72, "work_to_part_before_sides_relax_J_per_m2": 2.5, "work_to_part_by_PET_MAD_J_per_m2": 1.32, "given_back_as_sides_relax_J_per_m2": {"film": 0.25, "ceramic": 0.53}, "contact_angle_degrees": 119, "metal_surface_energy_J_per_m2": 3.37, "ceramic_surface_energy_mean_of_both_faces_J_per_m2": 1.75, "first_layer_above_highest_ceramic_atom_angstrom": 1.89, "first_layer_to_nearest_ceramic_atom": {"Mo–O": {"least_angstrom": 2.0, "mean_angstrom": 2.78, "film_atoms": 9, "film_atoms_near_the_least": 4, "near_means_within_angstrom": 0.35}, "Mo–Zr": {"least_angstrom": 2.78, "mean_angstrom": 3.29, "film_atoms": 9, "film_atoms_near_the_least": 2, "near_means_within_angstrom": 0.35}}, "in_the_top_angstrom_of_a_cell_of_the_bare_face": "4 O and 2 Zr", "area_angstrom2": 58.0, "film_principal_strains": [-0.015, -0.0632], "angle_as_laid_between_film_shortest_in_plane_bond_and_face_shortest_repeat_degrees": 29.3, "k_mesh": [5, 2, 1], "electron_barrier_with_HSE06_edges_eV": 1.8, "ceramic_HSE06_gap_on_its_mesh_eV": 5.52, "barrier_range_over_the_middle_atoms_eV": 0.64, "barrier_definition": "The bulk's HSE06 conduction edge, lined up on the electrostatic potential at the slab's middle atoms, less the slab's r²SCAN+rVV10 Fermi level. The range is the span of those atoms' line-ups. That span is between single sites of a thin, relaxed slab, and isn't the mean's error. In 173 test designs the innermost atoms alone moved the mean by at most about 0.25 eV.", "bulk_HSE06_and_r2SCAN_edges_seconds_on_16_CPUs": 137, "crystals": ["ZrO₂ is indexed in Pca21, with a = 5.271 Å, b = 5.061 Å, c = 5.084 Å, as DFT relaxed it. It started from the Materials Project's entry mp-556605, which PET-MAD relaxed first."], "structure_relaxed_by_PET_MAD": {"cell_angstrom": [[0.0, 5.084, 0.0], [-11.413, 0.0, 0.0], [0.0, 0.0, 28.735]], "elements": ["O", "Zr", "Zr", "O", "O", "O", "O", "O", "O", "Zr", "Zr", "O", "O", "Zr", "Zr", "O", "O", "O", "O", "O", "O", "Zr", "Zr", "O", "O", "Zr", "Zr", "O", "O", "O", "O", "O", "O", "Zr", "Zr", "O", "O", "Zr", "Zr", "O", "O", "O", "O", "O", "O", "Zr", "Zr", "O", "Mo", "Mo", "Mo", "Mo", "Mo", "Mo", "Mo", "Mo", "Mo", "Mo", "Mo", "Mo", "Mo", "Mo", "Mo", "Mo", "Mo", "Mo", "Mo", "Mo", "Mo", "Mo", "Mo", "Mo", "Mo", "Mo", "Mo", "Mo", "Mo", "Mo", "Mo", "Mo", "Mo", "Mo", "Mo", "Mo"], "positions_angstrom": [[-1.14, 0.905, 5.537], [-11.19, 2.089, 6.309], [-5.427, 0.148, 6.143], [-6.975, 1.186, 5.5], [-3.834, 1.357, 6.306], [-3.708, 3.948, 6.546], [-9.582, 0.937, 6.485], [-9.53, 3.463, 6.622], [-6.193, 3.498, 6.89], [-7.883, 2.297, 6.917], [-2.206, 0.11, 7.046], [-0.918, 3.475, 7.254], [-5.745, 0.954, 7.963], [-4.341, 2.63, 7.973], [-9.827, 4.919, 8.22], [-0.275, 0.998, 8.043], [-8.247, 1.211, 8.626], [-8.144, 3.771, 8.846], [-2.832, 1.285, 8.72], [-2.765, 3.809, 9.026], [-10.61, 3.28, 9.332], [-1.084, 2.549, 9.271], [-6.64, 0.007, 9.559], [-5.507, 3.253, 9.575], [-10.084, 0.744, 10.313], [-8.894, 2.505, 10.356], [-3.014, 0.037, 10.593], [-4.897, 0.767, 10.569], [-1.349, 1.263, 10.87], [-1.223, 3.823, 11.234], [-7.382, 1.215, 11.078], [-7.274, 3.744, 11.326], [-3.786, 3.526, 11.83], [-5.609, 2.453, 11.638], [-11.08, 0.012, 11.886], [-9.836, 3.383, 12.011], [-3.168, 0.931, 12.645], [-1.932, 2.568, 12.738], [-7.551, 4.884, 12.985], [-9.324, 0.804, 12.983], [-5.953, 0.987, 13.184], [-5.888, 3.526, 13.487], [-0.38, 1.373, 13.239], [-0.25, 3.872, 13.971], [-8.45, 3.654, 14.522], [-10.104, 2.452, 13.929], [-4.365, 4.803, 13.769], [-2.91, 3.396, 14.296], [-14.237, 8.693, 16.28], [-12.955, 6.399, 16.472], [-11.702, 9.243, 15.995], [-16.796, 8.145, 16.402], [-15.507, 5.892, 16.554], [-19.31, 7.614, 16.299], [-18.029, 10.492, 16.504], [-21.879, 6.94, 16.645], [-20.611, 9.852, 16.313], [-13.562, 10.117, 18.669], [-12.365, 7.892, 18.668], [-11.067, 5.595, 18.728], [-16.125, 9.539, 18.692], [-14.873, 7.324, 18.705], [-18.691, 8.987, 18.646], [-17.438, 6.742, 18.691], [-21.214, 8.478, 18.66], [-19.942, 6.172, 18.72], [-14.242, 8.713, 21.012], [-12.974, 6.454, 21.012], [-11.705, 9.278, 21.012], [-16.778, 8.148, 21.012], [-15.51, 5.889, 21.012], [-19.314, 7.583, 21.012], [-18.046, 10.408, 21.012], [-21.85, 7.018, 21.012], [-20.582, 9.843, 21.012], [-13.608, 10.126, 23.235], [-12.339, 7.866, 23.235], [-11.071, 5.606, 23.235], [-16.144, 9.561, 23.235], [-14.876, 7.301, 23.235], [-18.68, 8.996, 23.235], [-17.412, 6.736, 23.235], [-21.216, 8.431, 23.235], [-19.948, 6.171, 23.235]]}, "structure_relaxed_by_DFT": {"cell_angstrom": [[0.0, 5.084, 0.0], [-11.413, 0.0, 0.0], [0.0, 0.0, 28.735]], "elements": ["O", "Zr", "Zr", "O", "O", "O", "O", "O", "O", "Zr", "Zr", "O", "O", "Zr", "Zr", "O", "O", "O", "O", "O", "O", "Zr", "Zr", "O", "O", "Zr", "Zr", "O", "O", "O", "O", "O", "O", "Zr", "Zr", "O", "O", "Zr", "Zr", "O", "O", "O", "O", "O", "O", "Zr", "Zr", "O", "Mo", "Mo", "Mo", "Mo", "Mo", "Mo", "Mo", "Mo", "Mo", "Mo", "Mo", "Mo", "Mo", "Mo", "Mo", "Mo", "Mo", "Mo", "Mo", "Mo", "Mo", "Mo", "Mo", "Mo", "Mo", "Mo", "Mo", "Mo", "Mo", "Mo", "Mo", "Mo", "Mo", "Mo", "Mo", "Mo"], "positions_angstrom": [[-1.14, 0.905, 5.537], [-11.19, 2.089, 6.309], [-5.427, 0.148, 6.143], [-6.975, 1.186, 5.5], [-3.834, 1.357, 6.306], [-3.708, 3.948, 6.546], [-9.582, 0.937, 6.485], [-9.53, 3.463, 6.622], [-6.193, 3.498, 6.89], [-7.883, 2.297, 6.917], [-2.206, 0.11, 7.046], [-0.918, 3.475, 7.254], [-5.745, 0.954, 7.963], [-4.341, 2.63, 7.973], [-9.827, 4.919, 8.22], [-0.275, 0.998, 8.043], [-8.247, 1.211, 8.626], [-8.144, 3.771, 8.846], [-2.832, 1.285, 8.72], [-2.765, 3.809, 9.026], [-10.61, 3.28, 9.332], [-1.084, 2.549, 9.271], [-6.64, 0.007, 9.559], [-5.507, 3.253, 9.575], [-10.087, 0.741, 10.298], [-8.893, 2.496, 10.365], [-3.016, 0.046, 10.603], [-4.899, 0.777, 10.543], [-1.345, 1.266, 10.853], [-1.22, 3.83, 11.217], [-7.381, 1.222, 11.061], [-7.255, 3.755, 11.327], [-3.784, 3.537, 11.802], [-5.6, 2.461, 11.655], [-11.082, 0.01, 11.902], [-9.816, 3.392, 11.991], [-3.189, 0.97, 12.613], [-1.927, 2.594, 12.737], [-7.556, 4.881, 12.997], [-9.324, 0.811, 12.973], [-5.956, 0.999, 13.155], [-5.872, 3.544, 13.512], [-0.396, 1.375, 13.22], [-0.25, 3.882, 13.914], [-8.463, 3.638, 14.479], [-10.135, 2.464, 13.905], [-4.363, 4.856, 13.769], [-2.909, 3.443, 14.264], [-14.232, 8.656, 16.259], [-12.955, 6.37, 16.424], [-11.687, 9.226, 16.059], [-16.79, 8.116, 16.372], [-15.487, 5.854, 16.523], [-19.29, 7.587, 16.284], [-18.008, 10.447, 16.491], [-21.866, 6.932, 16.601], [-20.581, 9.815, 16.284], [-13.568, 10.089, 18.639], [-12.347, 7.846, 18.645], [-11.06, 5.557, 18.697], [-16.122, 9.512, 18.674], [-14.86, 7.287, 18.687], [-18.679, 8.976, 18.635], [-17.423, 6.713, 18.661], [-21.206, 8.438, 18.64], [-19.937, 6.154, 18.68], [-14.231, 8.69, 20.968], [-12.963, 6.43, 20.968], [-11.695, 9.255, 20.968], [-16.767, 8.125, 20.968], [-15.499, 5.865, 20.968], [-19.303, 7.56, 20.968], [-18.035, 10.385, 20.968], [-21.84, 6.995, 20.968], [-20.572, 9.82, 20.968], [-13.597, 10.102, 23.191], [-12.329, 7.842, 23.191], [-11.061, 5.583, 23.191], [-16.133, 9.537, 23.191], [-14.865, 7.278, 23.191], [-18.669, 8.972, 23.191], [-17.401, 6.713, 23.191], [-21.206, 8.407, 23.191], [-19.937, 6.148, 23.191]]}, "run_times": ["search of a film's placings with PET-MAD (84 atoms): 86 s on 16 vCPUs (AMD EPYC).", "r²SCAN+rVV10 relaxation of a slab, 5 runs (36 to 84 atoms): 16 to 345 s each on 16 vCPUs (AMD EPYC).", "r²SCAN+rVV10 levels of a slab (84 atoms): 36 s on 16 vCPUs (AMD EPYC)."]}